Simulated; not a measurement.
{"formula": "CoAsS", "space_group": "Pmn2_1", "property": "lattice thermal conductivity", "of": {"temperature_K": 600}, "method": {"name": "the phonons' Boltzmann equation with three-phonon, four-phonon and isotope scattering but none by electrons, and wave-like tunnelling between branches, on forces from r²SCAN", "program": "The DFT code, phono3py 4.13 and FourPhonon 1.3, with our own scripts for the force constants", "known_error": "In our test of r²SCAN near 300 K on 44 crystals that are bonded in three dimensions, it lay typically 13% above single crystals' measured values and 50% above polycrystals', and one in ten was off by a factor of 2. None of those was a metal or a magnet, or held hydrogen."}, "notes": ["The crystal is taken as perfectly ordered, and any mixing of its elements on one kind of site, as in a solid solution, would usually lower the conductivity, and greatly if their masses differ widely.", "The conductivity is a mean over directions, for the perfect lattice as it is at 0 K, whether or not that survives to this temperature.", "The force constants were fitted to the forces in 244 randomly displaced supercells, without the long-range forces of Born charges, for which the crystal's gap in r²SCAN is too narrow.", "The strongest bonds set the cubic forces' share, which says little of a loosely held atom.", "The carriers' medians are weighted by the heat that each mode carries, and that of the free path needn't be the product of the other two. These medians follow whichever modes still carry the heat, so more scattering can raise them.", "Branches are counted from the lowest at each wavevector.", "The phonons' mesh has 2,431 wavevectors, and a listed mode's share of the heat is that of all its equivalent wavevectors together. The modes nearest Γ also stand for the longer waves that the mesh misses, so their shares, and those of the lowest frequencies, depend on the mesh.", "The grains' walls are taken to scatter every phonon. The values by axis within one grain have the bulk crystal's tunnelling.", "As calculated, the crystal has no gap, or one of under 0.1 eV. Heat that electrons carry, which is most of a good metal's, is left out, and so is their scattering of phonons.", "The heat capacity and the diffusivity too are the vibrations' alone.", "Wavevectors q are in the reciprocal axes of the conventional cell."], "caution": "The crystal's structure or ground state is in some doubt; see the notes after the results.", "values": {"conductivity_W_per_m_K": 18, "conductivity_by_axis_W_per_m_K": {"a": 20, "b": 16, "c": 18}, "isotopically_pure_conductivity_W_per_m_K": 18, "conductivity_in_100_nm_grains_W_per_m_K": 12, "conductivity_by_axis_within_one_100_nm_grain_W_per_m_K": {"a": 13, "b": 9.7, "c": 12}, "frequency_below_which_heat_is_carried_in_100_nm_grains_cm-1": {"50%": 128, "90%": 249}, "percent_of_heat_by_the_lowest_three_branches_in_100_nm_grains": 72, "lattice_thermal_diffusivity_mm2_per_s": 6.6, "isochoric_heat_capacity_MJ_per_m3_K": 2.72, "heat_carriers": {"median_free_path_nm": 43, "median_speed_km_per_s": 3.5, "median_lifetime_ps": 11, "percent_of_heat_capacity_that_carries_half_the_heat": 2.6}, "frequency_below_which_heat_is_carried_cm-1": {"50%": 110, "90%": 213}, "percent_of_heat_by_frequency_cm-1": {"0 to 50": 14, "50 to 100": 29, "100 to 150": 32, "150 to 200": 13, "200 to 250": 5, "250 to 300": 5, "over 300": 2}, "percent_of_heat_by_branch": {"1": 34, "2": 22, "3": 25, "4": 5, "5": 3, "6": 3, "7 to 18": 9}, "modes_that_carry_the_most_heat": [{"branch": 3, "at": "q = (0, 1/13, 0)", "equivalent_wavevectors": 2, "frequency_cm-1": 36, "speed_km_per_s": 6.5, "lifetime_ps": 110, "percent_of_heat": 1.9}, {"branch": 1, "at": "q = (1/17, 1/13, 0)", "equivalent_wavevectors": 4, "frequency_cm-1": 28, "speed_km_per_s": 3.5, "lifetime_ps": 200, "percent_of_heat": 1.8}, {"branch": 3, "at": "q = (1/17, 0, 0)", "equivalent_wavevectors": 2, "frequency_cm-1": 36, "speed_km_per_s": 6.3, "lifetime_ps": 83, "percent_of_heat": 1.4}, {"branch": 3, "at": "q = (1/17, 0, 1/11)", "equivalent_wavevectors": 4, "frequency_cm-1": 50, "speed_km_per_s": 6.4, "lifetime_ps": 44, "percent_of_heat": 1.3}, {"branch": 1, "at": "q = (1/17, 1/13, 1/11)", "equivalent_wavevectors": 8, "frequency_cm-1": 35, "speed_km_per_s": 3.8, "lifetime_ps": 70, "percent_of_heat": 1.2}, {"branch": 3, "at": "q = (0, 1/13, 1/11)", "equivalent_wavevectors": 4, "frequency_cm-1": 55, "speed_km_per_s": 6.9, "lifetime_ps": 33, "percent_of_heat": 1.1}, {"branch": 3, "at": "q = (1/17, 1/13, 1/11)", "equivalent_wavevectors": 8, "frequency_cm-1": 66, "speed_km_per_s": 6.5, "lifetime_ps": 18, "percent_of_heat": 0.9}, {"branch": 1, "at": "q = (0, 0, 1/11)", "equivalent_wavevectors": 2, "frequency_cm-1": 20, "speed_km_per_s": 3.6, "lifetime_ps": 140, "percent_of_heat": 0.8}], "heat_capacity_weighted_anharmonic_linewidth_percent_of_frequency": 0.55, "cubic_forces_at_classical_thermal_displacements_percent_of_harmonic": 16, "four_phonon_percent_of_heat_carrying_phonons_scattering": 7, "tunnelling_percent_of_conductivity": 0}, "structure": {"cell": {"a": 3.467, "b": 4.585, "c": 5.546}, "sites": [["Co", "2a", 0, 0.2388, 0], ["As", "2a", 0, 0.4585, 0.3758], ["S", "2a", 0, 0.0512, 0.6258]], "relaxed_in": "r²SCAN", "starting_structure": "a measured one from the Crystallography Open Database"}, "ground_state": {"method": "r²SCAN", "program": "dft", "energy_above_hull_meV_per_atom": 0, "magnetic_order": "none"}, "notes_on_the_results": {"notes": ["The conductivity would be 11% higher without four-phonon scattering, and 2% lower in the relaxation-time approximation.", "Our own correction for the longest sound waves, which phono3py's mesh samples poorly, gives 6% of the conductivity.", "By the fitted force constants, the lowest optical mode at Γ is 161 cm⁻¹, moving the atoms mostly along a, with 61% of its kinetic energy on As and 36% on Co; and the lowest mode of the waves that double the cell, at q = (0, 0, 1/2), is 105 cm⁻¹, moving the atoms mostly along a, with 51% of its kinetic energy on As, 36% on Co and 13% on S.", "A separate calculation of its harmonic spectrum, by frozen waves, found no imaginary mode at its own wavevectors.", "The remaining notes are on the crystal's structure and ground state.", "The crystal's relaxation began in space group P2_1 with 6 atoms in the primitive cell, and ended within 0.03 Å of the higher symmetry of space group Pmn2_1.", "In r²SCAN, a gap as narrow as this crystal's is often half the real one, or less."]}, "run_times": {"this_property": ["Drawing of randomly displaced supercells: 1 s on 4 vCPUs (AMD EPYC).", "r²SCAN single point, 224 runs: from 9 s (24 atoms, 42 k-points) to 59 s (30 atoms, 112 k-points) on 16 vCPUs, summing to 76 min.", "r²SCAN single point, 24 runs (18 atoms, 60 k-points): 21 to 49 s each on 4 vCPUs, summing to 13 min.", "phono3py and FourPhonon, phonon Boltzmann transport with three-phonon scattering and randomly sampled four-phonon processes, after a fit of force constants to given forces (6 atoms, 2,431 three-phonon q-points): 5.3 min on 16 vCPUs (AMD EPYC).", "Together these used 22 vCPU-hours."]}}